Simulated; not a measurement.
{"formula": "Cd2P2Se6", "space_group": "R-3", "property": "electric field gradients and quadrupole couplings", "method": {"name": "r²SCAN+rVV10", "program": "dft", "known_error": "In our tests on 74 crystals, 83 quadrupole couplings of various elements lay typically 10% from the measured ones, and within 25% four times in five, though small ones can be far off."}, "notes": ["The gradients are for atoms at rest. Vzz is the tensor's principal value of largest size.", "The remaining notes are on the crystal's structure and ground state.", "The gap in r²SCAN+rVV10 is typically 20 to 30% too narrow, by our tests."], "structure": {"cell": {"a": 6.519, "c": 20.222}, "sites": [["Cd", "6c", 0, 0, 0.1721], ["P", "6c", 0, 0, 0.4441], ["Se", "18f", 0.013, 0.3281, 0.5875]], "relaxed_in": "r²SCAN+rVV10", "starting_structure": "a calculated one from the Materials Project"}, "values": {"sites": {"Cd": {"Vzz_1e21_V_per_m2": -1.68, "asymmetry": 0.0, "Vzz_axis": "along c"}, "P": {"Vzz_1e21_V_per_m2": -0.135, "asymmetry": 0.0}, "Se": {"Vzz_1e21_V_per_m2": 43.7, "asymmetry": 0.15}}}, "ground_state": {"method": "r²SCAN+rVV10", "program": "dft", "energy_above_hull_meV_per_atom": 0, "magnetic_order": "none"}, "run_times": {"this_property": ["r²SCAN+rVV10 single point with electric field gradients (10 atoms, 196 k-points): 26 s on 4 vCPUs (AMD EPYC)."]}}